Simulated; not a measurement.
{"formula": "C9H5CrNO4", "space_group": "P2_1/c", "property": "point defect", "of": {"defect": "Cl on O's site", "site": ["O", "4e", 0.4533, 0.6182, 0.0543]}, "method": {"name": "DD-RSH-CAM supercell at one k-point, with the atoms held where r²SCAN+rVV10 left them after a search in PBEsol, and corrected for its size", "program": "VASP 6.6.1, with our DFT code for the band gap and the permittivities, and pydefect 0.10.1 for the correction", "known_error": "Seventeen donors' levels were 0.19 eV from measured ones on average, but the six deeper than 0.1 eV were 0.4 off and the worst 1.7."}, "notes": ["Charges from +1 to −1 were calculated, in a supercell of 160 atoms whose images lie 11.8 Å apart. There, at one mean-value k-point, away from Γ, VASP relaxed twelve defect structures with PBEsol, and then, with r²SCAN+rVV10, the best at each charge that the defect held. A relaxation stops, often at its first step in the second functional, once it is predicted to gain under 4 meV more in the first or 8 meV in the second, and that gain is counted. One that runs out of steps may have up to 50 meV left. The size correction (after Kumagai and Oba) uses a static permittivity of 3.4 to 5.1 by axis. Of three sites it is on the one that is lowest at a charge of +1, by 0.74 and 1.19 eV in PBEsol. Its other charges were started only there, and on another site its levels may differ. Of the four sites that O has, only three were calculated.", "VASP then ran DD-RSH-CAM on three of the defect's structures and on the perfect cell, with the atoms held. Those are the states that were stable in r²SCAN or might become so, and the hybrid hasn't tested any other charge. The valence-band top is the perfect cell's highest level, moved by r²SCAN's step from its k-point to the true top, and the gap of 4.1 eV is DD-RSH-CAM's by our DFT code. DD-RSH-CAM's share of exact exchange falls from 100% at short range to 30% at long range, which is the inverse of the crystal's electronic permittivity, and is half way between at 0.4 Å. Where a band edge is made of d levels whose shell isn't full, DD-RSH-CAM's gap can be far too wide: by 1 to 3 eV in the monoxides from MnO to NiO (Liu et al., 2020, J. Phys.: Condens. Matter 32, 015502). In our tests it is 0.7 eV too wide in TiO₂, whose shell is empty, and in LiCoO₂, whose cobalt has no moment, it is 6.5 eV where HSE06 gives 4.2."], "caution": "Some of these results are doubtful; see the notes after them.", "structure": {"cell": {"a": 8.034, "b": 8.649, "c": 12.199, "beta": 91.98}, "sites": [["N", "4e", 0.229, 0.0442, 0.4038], ["H", "4e", 0.0557, 0.6007, 0.828], ["H", "4e", 0.1303, 0.6673, 0.5582], ["H", "4e", 0.1807, 0.5813, 0.1518], ["H", "4e", 0.1619, 0.1018, 1.0066], ["H", "4e", 0.4654, 0.1627, 0.9863], ["Cr", "4e", 0.4415, 0.5935, 0.8856], ["C", "4e", 0.0283, 0.7469, 0.5693], ["C", "4e", 0.0574, 0.6123, 0.1215], ["C", "4e", 0.074, 0.0108, 0.367], ["C", "4e", 0.1318, 0.2107, 0.9672], ["C", "4e", 0.2584, 0.1826, 0.4509], ["C", "4e", 0.3331, 0.7257, 0.3613], ["C", "4e", 0.3653, 0.1656, 0.6706], ["C", "4e", 0.3974, 0.5524, 0.7389], ["C", "4e", 0.4325, 0.2154, 0.48], ["O", "4e", 0.2458, 0.211, 0.7103], ["O", "4e", 0.2647, 0.6081, 0.3498], ["O", "4e", 0.3665, 0.5343, 0.6466], ["O", "4e", 0.4533, 0.6182, 0.0543]], "relaxed_in": "r²SCAN+rVV10", "starting_structure": "a measured one from the Crystallography Open Database"}, "values": {"stable_charges": null, "transition_levels": null}, "ground_state": {"method": "r²SCAN+rVV10", "program": "our DFT code", "energy_above_hull_meV_per_atom": 393, "magnetic_order": "none"}, "notes_on_the_results": {"notes": ["Its levels in DD-RSH-CAM aren't settled, since not every run finished soundly.", "Counting from the valence-band top, the study from r²SCAN+rVV10's energies, in HSE06's gap of 2.7 eV, has (+1/0) at 0.77 eV; (0/−1) at 2.15 eV. That puts (+1/0) 1.93 eV and (0/−1) 0.54 eV below HSE06's conduction-band bottom.", "These further numbers aren't settled. By DD-RSH-CAM's own states, at +1 and −1, (+1/−1) lies 1.41 eV below the conduction-band bottom.", "The remaining notes are on the crystal's structure and ground state.", "Its volume ends 8% smaller than in the measured structure from which it began. The calculation leaves out thermal and zero-point expansion.", "In our tests on crystals of molecules, so narrow a gap in r²SCAN+rVV10 was typically 25 to 40% narrower than HSE06's."]}, "run_times": {"this_property": ["Our DFT code, r²SCAN DFPT permittivity and Born charges with their ground state (80 atoms, 24 k-points, further k-points of its own for the field's response): 25 s on 16 vCPUs (AMD EPYC).", "Our DFT code, RPA@r²SCAN dielectric matrix at one q-point with its ground state (80 atoms, 1 k-point, 3,534 empty bands, 100 eV screening cutoff): 5.1 min on 16 vCPUs (Intel Xeon).", "Our DFT code, DD-RSH-CAM single point (80 atoms, 12 k-points): 7.0 min on 32 vCPUs (Intel Xeon).", "Our DFT code, DD-RSH-CAM's screened stand-in single point with band energies (80 atoms, 12 k-points, bands at 1 k-point): 7.0 min on 32 vCPUs (Intel Xeon).", "Our DFT code, r²SCAN single point, 2 runs (80 atoms): 8 s (12 k-points) and 38 s (60 k-points) on 16 vCPUs.", "Our DFT code, r²SCAN single point with band energies, 3 runs (80 atoms): from 21 s (12 k-points, bands at 29 k-points) to 40 s (12 k-points, bands at 81 k-points) on 16 vCPUs, summing to 89 s.", "Our DFT code, HSE06 single point with band energies (80 atoms, 12 k-points, bands at 1 k-point): 5.1 min on 32 vCPUs (Intel Xeon).", "Our DFT code, r²SCAN DFPT Γ-point phonons, permittivity and Born charges with their ground state (80 atoms, 24 k-points, further k-points of its own for the field's response): 14 min on 16 vCPUs (Intel Xeon).", "pydefect, finite-size charge corrections, 13 runs: 2 to 5 s each on 4 vCPUs, summing to 42 s.", "Its runs, timed or not, include those on the perfect crystal, and the semilocal search for the defect's structures."]}}